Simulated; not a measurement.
{"formula": "Li2SrMnCl8", "space_group": "P-1", "property": "relaxed structure and formation energy", "method": {"name": "r²SCAN+U+rVV10 (U = 1.7 eV on Mn)", "program": "dft", "known_error": "On oxides and halides with a U in our tests, it missed measured formation enthalpies by 0.03 eV per atom and volumes by 2% on average. Its competing phases and elements may have used any of our builds. Put on one zero, their energies agreed within 0.13 meV per atom in nine of ten, but about one magnetic run in fifty ended in another state."}, "notes": ["A learned potential took the relaxation's first steps, and DFT finished it. No distortion of lower symmetry was looked for, except any that an order of spins or orbitals brings, so the crystal may be unstable against one.", "The hull is built from a list of measured and predicted phases of these elements, in the same method. Most of those were relaxed by a learned potential and then loosely by DFT, which in a few left the potential's cell as it was.", "The energies of the metals with a U, and of O₂, F₂ and Cl₂, each have a shift that is fitted to measured formation enthalpies.", "A label such as Cl1 counts that element's sites, in the structure's order.", "The formation energy is relative to bcc Li, fcc Sr (ferromagnetic in r²SCAN+rVV10, unlike the real metal; the moments lower that metal by about 8 meV per Sr atom), Mn's fitted energy and Cl₂'s fitted energy.", "Our list of phases has no other structure of this formula, so none was compared.", "Its gap is called direct or indirect in the zone of the magnetic cell, which is twice as large as the crystal's primitive cell and folds its bands.", "In our tests on five chlorides and bromides, the gap in r²SCAN with a U was up to 1.5 eV too narrow.", "r²SCAN+U+rVV10 can choose the wrong magnetic order, or give one to a crystal that really has none."], "caution": "Some of these results are doubtful; see the notes after them.", "structure": {"cell": {"a": 6.094, "b": 6.335, "c": 8.074, "alpha": 65.92, "beta": 89.47, "gamma": 81.3}, "sites": [["Li", "2i", 0.4771, 0.3134, 0.2004], ["Sr", "1a", 0, 0, 0], ["Mn", "1b", 0, 0, 0.5], ["Cl", "2i", 0.0747, 0.2746, 0.2165], ["Cl", "2i", 0.154, 0.2029, 0.6342], ["Cl", "2i", 0.3343, 0.7787, 0.5149], ["Cl", "2i", 0.4332, 0.7234, 0.0707]], "relaxed_in": "r²SCAN+U+rVV10 (U = 1.7 eV on Mn)", "before_relaxation": {"source": "a calculated one from the Alexandria database", "space_group": "P-1", "cell": {"a": 6.286, "b": 6.929, "c": 8.207, "alpha": 66.76, "beta": 87.8, "gamma": 80.31}, "sites": [["Li", "2i", 0.4807, 0.3373, 0.1923], ["Sr", "1a", 0, 0, 0], ["Mn", "1b", 0, 0, 0.5], ["Cl", "2i", 0.1158, 0.2208, 0.2267], ["Cl", "2i", 0.1555, 0.1772, 0.6332], ["Cl", "2i", 0.31, 0.7642, 0.5385], ["Cl", "2i", 0.4025, 0.7146, 0.0658]]}}, "values": {"formation_energy_eV_per_atom": -1.751, "energy_above_hull_meV_per_atom": 76, "band_gap_eV": 0.87, "gap_is_direct": false, "least_direct_gap_eV": 0.9, "density_g_per_cm3": 2.6, "volume_Å3_per_atom": 23.41, "magnetic_order": "antiferromagnetic", "kind_of_order_is_decided_in_this_method": false, "net_moment_μB_per_formula_unit": 0.0, "dimensions_of_bonding": 3, "is_polar": false, "nearest_neighbours_Å": {"Mn–Cl": 2.27, "Li–Cl": 2.34, "Sr–Cl": 2.86}, "neighbours": {"Li": "4 Cl at 2.34 to 2.50 Å [LiCl₄, with angles of 95 to 137°]", "Sr": "6 Cl (2 at 2.86, 2 at 2.91 and 2 at 3.00 Å)", "Mn": "6 Cl (2 at 2.27, 2 at 2.29 and 2 at 2.33 Å) [MnCl₆ octahedron]", "Cl1": "1 Mn at 2.33 Å, 1 Li at 2.50 Å and 1 Sr at 3.00 Å", "Cl2": "1 Mn at 2.29 Å and 1 Sr at 2.91 Å", "Cl3": "1 Mn at 2.27 Å and 1 Li at 2.39 Å", "Cl4": "2 Li at 2.34 and 2.35 Å (85° apart) and 1 Sr at 2.86 Å"}, "shortest_distances_of_other_pairs_Å": {"Li–Li": 3.17, "Li–Mn": 3.78}, "lowest_mixture_of_other_formulas": [{"formula": "Li2MnCl6", "space_group": "R-3", "share_of_atoms": 0.75, "formation_energy_eV_per_atom": -1.484, "structure_is_by_analogy": true}, {"formula": "SrCl2", "space_group": "Pnma", "share_of_atoms": 0.25, "formation_energy_eV_per_atom": -2.857, "structure_is_by_analogy": true}], "energy_above_that_mixture_meV_per_atom": 76}, "notes_on_the_results": {"notes": ["Through its 4 Cl, Li shares an edge with 1 Li, and corners with 3 Sr and 2 Mn. Through its 6 Cl, Sr shares edges with 2 Mn, and corners with 6 Li. Through its 6 Cl, Mn shares edges with 2 Sr, and corners with 4 Li.", "The SrCl₂ in the mixture lies 9 meV per atom below a measured form, which is in space group Fm-3m (COD 1541509).", "The magnetic order is undecided, since the lowest states are too close to rank with confidence.", "The gap depends on the order: in r²SCAN+U+rVV10 and on the same k-points, another state, with a net moment of 3.0 μB per formula unit, has a gap that is 0.20 eV narrower.", "Occupations of the d shells' natural orbitals, out of 1 for each spin, with U = 1.7 eV on Mn: Mn, majority 1.00 × 3, 0.65, 0.63 and minority 0.34, 0.29, 0.11, 0.09, 0.08."]}, "run_times": {"relaxation_and_ground_state": ["The learned potential PET-OMat, first guess at the structure, which DFT may not use (12 atoms): 14 s on 4 vCPUs (AMD EPYC).", "r²SCAN+U+rVV10 single point, 20 runs (spin-polarised): from 6 s (12 atoms, 36 k-points) to 40 s (24 atoms, 72 k-points) on 16 vCPUs, summing to 6.3 min.", "r²SCAN+U+rVV10 relaxation, 2 runs (12 atoms, spin-polarised): 20 s (75 k-points, 2 steps) and 25 s (36 k-points, 8 steps) on 16 vCPUs (Intel Xeon).", "r²SCAN+U+rVV10 single point with band energies, 2 runs (24 atoms, 72 k-points, spin-polarised): 74 s (bands at 38 k-points) and 2.0 min (bands at 138 k-points) on 16 vCPUs (Intel Xeon).", "Together these used 2.7 vCPU-hours."]}}